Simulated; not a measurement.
{"material": "amorphous Sb₂₇Ge₅S₅₀Se₁₈", "nominal_atomic_percent": {"Ge": 5.0, "S": 50.0, "Sb": 27.0, "Se": 18.0}, "how_its_cells_were_made": "A learned potential (a NEP) cooled 6 melts of about 100 atoms (starting temperature 1200 K) at 0.7 K/ps, under 0.3 GPa, and another, PET-MAD, annealed them. VASP, in r²SCAN+rVV10 without spin, then relaxed each glass's atoms and volume at 0 K. The melts were cooled under a load, which was chosen to bring six trial glasses near their measured densities. So fast a quench leaves more disorder than a real glass has, and the composition may really crystallise or unmix.", "cell": "Number 1 of 6. One cell's values scatter about the glass's.", "atoms_in_the_cell": {"Ge": 5, "S": 49, "Sb": 26, "Se": 18}, "structure": {"method": "A learned potential's quench, last relaxed in r²SCAN+rVV10 by our DFT code.", "cubic_cell_side_angstrom": 13.791, "positions_angstrom": {"Ge": [[7.77, 2.35, 4.21], [1.52, 1.05, 12.36], [12.73, 1.63, 6.25], [0.4, 6.67, 11.37], [10.97, 13.15, 0.6]], "S": [[9.8, 13.26, 5.43], [3.68, 0.53, 12.53], [11.25, 3.83, 0.79], [2.01, 6.12, 9.98], [9.56, 11.5, 0.06], [12.22, 5.95, 10.75], [6.45, 7.29, 7.68], [6.46, 2.37, 9.05], [2.6, 6.82, 2.64], [8.36, 9.77, 10.91], [0.64, 2.04, 0.35], [5.27, 5.51, 10.29], [1.74, 8.7, 13.76], [12.65, 1.5, 4.01], [6.4, 13.6, 0.44], [7.31, 12.41, 7.92], [1.81, 13.46, 3.82], [5.9, 12.08, 11.16], [12.78, 13.27, 6.78], [5.96, 3.15, 12.69], [3.55, 3.17, 4.04], [3.73, 3.8, 7.45], [0.33, 10.63, 5.37], [4.78, 6.65, 0.01], [6.43, 10.27, 0.7], [11.65, 11.25, 11.33], [8.07, 6.87, 11.31], [0.97, 2.35, 10.69], [6.91, 3.49, 5.95], [5.0, 8.65, 3.79], [11.89, 5.96, 5.3], [9.77, 3.3, 3.9], [4.9, 0.35, 5.41], [13.11, 8.36, 8.04], [9.85, 0.68, 1.95], [8.16, 5.26, 0.75], [0.21, 4.39, 2.94], [12.93, 8.08, 2.11], [9.53, 3.55, 11.1], [4.44, 8.72, 10.75], [10.03, 6.92, 8.16], [2.54, 11.73, 1.02], [5.43, 0.86, 1.9], [1.76, 9.78, 4.24], [0.63, 12.8, 12.13], [3.12, 7.46, 6.86], [0.47, 3.09, 6.86], [3.22, 10.1, 13.75], [0.64, 11.24, 9.03]], "Sb": [[2.48, 8.47, 9.26], [9.61, 4.91, 5.73], [12.47, 6.02, 7.89], [9.41, 2.37, 13.7], [13.0, 12.94, 10.12], [7.84, 12.02, 1.75], [8.32, 1.57, 10.44], [11.09, 8.83, 9.48], [1.5, 12.37, 7.04], [2.66, 2.0, 6.1], [2.28, 4.63, 1.62], [9.45, 11.88, 10.25], [6.49, 5.52, 12.57], [3.34, 11.59, 3.38], [4.66, 3.08, 10.53], [8.14, 8.58, 6.25], [13.06, 3.33, 12.44], [6.11, 6.9, 2.3], [13.15, 12.88, 3.9], [7.65, 5.64, 9.15], [4.81, 4.79, 5.44], [6.19, 10.13, 9.59], [5.1, 12.94, 7.4], [3.51, 12.33, 11.03], [10.41, 6.01, 13.76], [0.37, 6.63, 3.83]], "Se": [[10.34, 10.86, 8.03], [10.87, 7.5, 2.22], [6.6, 2.74, 2.16], [3.41, 0.35, 8.94], [11.17, 2.66, 7.79], [3.85, 10.73, 7.18], [8.36, 6.79, 4.38], [7.72, 8.52, 1.03], [10.52, 11.73, 3.87], [0.43, 9.02, 11.93], [0.41, 5.59, 13.51], [13.09, 12.39, 1.32], [9.41, 1.08, 8.05], [1.52, 6.1, 6.32], [7.72, 0.04, 4.97], [10.81, 9.72, 4.84], [6.58, 9.96, 4.58], [11.14, 0.78, 12.47]]}}, "density": {"method": "The volume that VASP's r²SCAN+rVV10 gave after the learned potential's quench.", "known_error": "It was about 4% under the measured density in 32 chalcogenide glasses and films.", "g_per_cm3": 4.13}, "thermal_conductivity": {"method": "Calculated by the harmonic theory of Allen and Feldman, in r²SCAN+rVV10 without spin, by our plane-wave PAW DFT code. That relaxed the cell's atoms again at its volume, to 0.003 eV/Å, and found its force constants by perturbation theory, at 300 eV and Γ. They were interpolated to 4×4×4 wavevectors. The long-ranged forces of the Born charges are left out in this cell, where the filled and empty levels at that k-point, which may be a defect's, lie within 0.5 eV, and the levels there are smeared by 0.05 eV. A mode's diffusivity sums its couplings to the others by the heat flux, and we gave that sum's delta function a Gaussian's standard deviation of 0.47 meV, which is four spacings of the lower half of the modes. The modes have Bose–Einstein statistics, and the structure is frozen at every temperature. Anharmonicity, the long free paths of sound waves, any electrons' heat and a film's interfaces are left out.", "known_error": "It usually reads low, and it failed its check on changes. For about 35 chalcogenide glasses and films at room temperature, it gave a median of about 0.75 of the measured value, and 0.6 to 1.15 for eight in ten. Most bulk selenides read about 0.7, as did Ge₂Sb₂Te₅, the best-measured film, while one laboratory's films and two Te-rich glasses mostly read high. It followed the changes among bulk Ge–Ga–Se glasses, but among like tellurides it did worse than assuming none. Other temperatures are unchecked, and many such glasses soften or crystallise below 600 K.", "at_300_k_w_per_m_k": 0.199, "along_x_y_and_z_at_300_k_w_per_m_k": [0.221, 0.174, 0.201], "by_temperature_w_per_m_k": {"100 K": 0.174, "150 K": 0.188, "200 K": 0.194, "250 K": 0.197, "300 K": 0.199, "400 K": 0.201, "500 K": 0.201, "600 K": 0.202}}, "run_times": ["r²SCAN+rVV10 relaxation, perturbation theory and Allen–Feldman sums in our DFT code (98 atoms): 692 s on 16 vCPUs (AMD EPYC)."]}